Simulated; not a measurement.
{"series": "Se on C's site in diamond, at each charge, as a scatterer of heat", "what_changes": "the charge", "about": "These values are gathered from the members' own records, and the series may have further members that aren't given here. A pair of members is compared in the methods that have both. The methods disagree on it if two put it in opposite orders, each by more than any stated margin, and it's otherwise too close to tell if one is within that margin. Signs are counted likewise. A percentage is null where the mean size is within the margin. Agreement between methods doesn't show that they're right.", "quantities": [{"quantity": "the thermal resistivity that 1e20 defects per cm³ add at 300 K, in m K/kW", "methods_and_checks": ["Each value is from VASP's force constants in that method, our T-matrix for one defect, and phono3py's Boltzmann equation, with our own sum over the three lowest branches. HSE06 and PBEsol take part of their force constants from r²SCAN, so the three aren't independent. Scattering by free carriers is left out, and for dopants that give them the measured added resistivity is typically four times r²SCAN's. For other impurities r²SCAN's is typically off by a factor of 1.6, either way. Both missed our pass mark of 1.5. Defects nearly always lower the conductivity, so the tally of signs says little here."], "members": [{"member": "a charge of +2", "r²SCAN": 1.39, "HSE06": 1.28, "PBEsol": 1.37}, {"member": "a charge of +1", "note": "It's rough in HSE06 and PBEsol, for a reason that its own record gives.", "r²SCAN": 2.2, "HSE06": 2.01, "PBEsol": 2.32}, {"member": "a charge of 0", "note": "It's rough in PBEsol, for a reason that its own record gives.", "r²SCAN": 2.46, "PBEsol": 2.59}], "agreement": {"all methods": {"on_each_member's_sign": {"agree": 3, "disagree": 0}, "on_each_pair's_order": {"agree": 3, "disagree": 0}}, "PBEsol against r²SCAN": {"on_each_member's_sign": {"agree": 3, "disagree": 0}, "on_each_pair's_order": {"agree": 3, "disagree": 0}, "mean_difference": 0.0767, "mean_absolute_difference_as_percent_of_the_mean_size": 4.5, "mean_absolute_difference_in_changes_between_members_as_percent_of_their_mean_size": 14.0}, "HSE06 against r²SCAN": {"on_each_member's_sign": {"agree": 2, "disagree": 0}, "on_each_pair's_order": {"agree": 1, "disagree": 0}, "mean_difference": -0.15, "mean_absolute_difference_as_percent_of_the_mean_size": 8.4, "mean_absolute_difference_in_changes_between_members_as_percent_of_their_mean_size": 9.9}}}, {"quantity": "the fall in the conductivity, as a mean over directions, at 300 K with 1e20 defects per cm³, in per cent", "methods_and_checks": ["Each value is from VASP's force constants in that method, our T-matrix for one defect, and phono3py's Boltzmann equation, with our own sum over the three lowest branches. HSE06 and PBEsol take part of their force constants from r²SCAN, so the three aren't independent. Scattering by free carriers is left out, and for dopants that give them the measured added resistivity is typically four times r²SCAN's. For other impurities r²SCAN's is typically off by a factor of 1.6, either way. Both missed our pass mark of 1.5. Defects nearly always lower the conductivity, so the tally of signs says little here."], "members": [{"member": "a charge of +2", "r²SCAN": 75.8, "HSE06": 76.3, "PBEsol": 75.3}, {"member": "a charge of +1", "note": "It's rough in HSE06 and PBEsol, for a reason that its own record gives.", "r²SCAN": 83.2, "HSE06": 83.5, "PBEsol": 83.7}, {"member": "a charge of 0", "note": "It's rough in PBEsol, for a reason that its own record gives.", "r²SCAN": 84.7, "PBEsol": 85.2}], "agreement": {"margin": 1.0, "all methods": {"on_each_member's_sign": {"agree": 3, "disagree": 0}, "on_each_pair's_order": {"agree": 3, "disagree": 0}}, "PBEsol against r²SCAN": {"on_each_member's_sign": {"agree": 3, "disagree": 0}, "on_each_pair's_order": {"agree": 3, "disagree": 0}, "mean_difference": 0.167, "mean_absolute_difference_as_percent_of_the_mean_size": 0.6, "mean_absolute_difference_in_changes_between_members_as_percent_of_their_mean_size": 11.2}, "HSE06 against r²SCAN": {"on_each_member's_sign": {"agree": 2, "disagree": 0}, "on_each_pair's_order": {"agree": 1, "disagree": 0}, "mean_difference": 0.4, "mean_absolute_difference_as_percent_of_the_mean_size": 0.5, "mean_absolute_difference_in_changes_between_members_as_percent_of_their_mean_size": 2.7}}}, {"quantity": "the guest's mean stiffness against being moved alone, as a change in per cent from that of the atom that it replaces", "methods_and_checks": ["Each value is from VASP's force constants in that method, our T-matrix for one defect, and phono3py's Boltzmann equation, with our own sum over the three lowest branches. HSE06 and PBEsol take part of their force constants from r²SCAN, so the three aren't independent. Scattering by free carriers is left out, and for dopants that give them the measured added resistivity is typically four times r²SCAN's. For other impurities r²SCAN's is typically off by a factor of 1.6, either way. Both missed our pass mark of 1.5."], "members": [{"member": "a charge of +2", "r²SCAN": 15.0, "HSE06": 12.0, "PBEsol": 12.0}, {"member": "a charge of +1", "note": "It's rough in HSE06 and PBEsol, for a reason that its own record gives.", "r²SCAN": -4.0, "HSE06": -4.0, "PBEsol": -12.0}, {"member": "a charge of 0", "note": "It's rough in PBEsol, for a reason that its own record gives.", "r²SCAN": -13.0, "PBEsol": -19.0}], "agreement": {"margin": 2.0, "all methods": {"on_each_member's_sign": {"agree": 3, "disagree": 0}, "on_each_pair's_order": {"agree": 3, "disagree": 0}}, "PBEsol against r²SCAN": {"on_each_member's_sign": {"agree": 3, "disagree": 0}, "on_each_pair's_order": {"agree": 3, "disagree": 0}, "mean_difference": -5.67, "mean_absolute_difference_as_percent_of_the_mean_size": 53.1, "mean_absolute_difference_in_changes_between_members_as_percent_of_their_mean_size": 17.9}, "HSE06 against r²SCAN": {"on_each_member's_sign": {"agree": 2, "disagree": 0}, "on_each_pair's_order": {"agree": 1, "disagree": 0}, "mean_difference": -1.5, "mean_absolute_difference_as_percent_of_the_mean_size": 15.8, "mean_absolute_difference_in_changes_between_members_as_percent_of_their_mean_size": 15.8}}}]}